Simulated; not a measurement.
{"formula": "BaCa2Se3", "space_group": "P-3m1", "property": "surface energy and band edges", "of": {"face": "(1 0 -1 1)", "termination": "half a plane of Ba, with Se at 0.50 Å beneath it as cut"}, "method": {"name": "r²SCAN+rVV10 on a slab, with HSE06 for the band edges that are marked so", "program": "dft", "known_error": "In our tests on ten faces, ionisation energies were on average 0.4 eV off in HSE06 and 0.8 in r²SCAN, and up to 1.1 and 1.7 too low (MgO), and seven faces' affinities 0.3 and 0.4 eV off on average, and up to 0.9 and 1.2; the surface energy is untested."}, "notes": ["The cut leaves half of one plane on each side, and a face that ends in a whole plane can have very different values.", "The cut breaks 8.1 Ca–Se (3.00 Å) and 6.1 Ba–Se (3.23 Å) bonds per nm², for the two new faces together.", "The slab is bare and stoichiometric. A learned potential (PET-OMat) chose its cut and starting positions, from which r²SCAN+rVV10 relaxed it, with its middle held. A reconstruction may have been missed.", "The remaining notes are on the crystal's structure and ground state.", "The gap in r²SCAN+rVV10 is typically 20 to 30% too narrow, by our tests."], "structure": {"cell": {"a": 4.334, "c": 10.692}, "sites": [["Ba", "1a", 0, 0, 0], ["Ca", "2d", "1/3", "2/3", 0.3449], ["Se", "1b", 0, 0, 0.5], ["Se", "2d", "1/3", "2/3", 0.8091]], "relaxed_in": "r²SCAN+rVV10", "starting_structure": "a calculated one from the Open Quantum Materials Database", "slab": {"atoms": 72, "thickness_A": 21.2, "surface_cell": {"a": 8.67, "b": 11.54, "gamma": 79.2}}}, "values": {"surface_energy_J_per_m2": 0.69, "ionisation_energy_eV": 4.21, "electron_affinity_eV": 2.04, "ionisation_energy_hse06_eV": 4.47, "electron_affinity_hse06_eV": 1.8, "gap_at_face_eV": 2.18, "tensile_surface_stress_averaged_over_directions_N_per_m": 0.6, "outer_atoms_move_out_from_slab_middle_A": {"Ba": 0.28}}, "ground_state": {"method": "r²SCAN+rVV10", "program": "dft", "energy_above_hull_meV_per_atom": 37, "magnetic_order": "none"}, "notes_on_the_results": {"notes": ["Another cut of this face gives 0.72 J/m²."]}, "run_times": {"this_property": ["The learned potential PET-OMat, first guess at the structure, which DFT may not use (6 atoms): 6 s on 4 vCPUs (AMD EPYC).", "The learned potential PET-OMat, screening and relaxations of candidate slabs, 3 runs (at most 128 atoms): from 33 s (1 face) to 1.8 min (13 faces) on 16 vCPUs (Intel Xeon), summing to 3.2 min.", "r²SCAN+rVV10 relaxation in a fixed cell, 10 runs (cell with vacuum): from 26 s (30 atoms, 8 k-points, 4 steps) to 93 s (72 atoms, 4 k-points, 4 steps) on 16 vCPUs (Intel Xeon), summing to 9.1 min.", "r²SCAN+rVV10 single point, 13 runs (cell with vacuum): from 17 s (48 atoms, 4 k-points) to 74 s (48 atoms, 6 k-points) on 16 vCPUs, summing to 7.3 min.", "r²SCAN+rVV10 single point, 6 runs: from 6 s (6 atoms, 80 k-points) to 33 s (24 atoms, 6 k-points, cell with vacuum) on 4 vCPUs (Intel Xeon), summing to 1.8 min.", "r²SCAN+rVV10 single point with band energies, 5 runs (cell with vacuum): from 58 s (42 atoms, 10 k-points, bands at 21 k-points) to 3.3 min (72 atoms, 6 k-points, bands at 17 k-points) on 16 vCPUs (Intel Xeon), summing to 10 min.", "r²SCAN+rVV10 single point with band energies, 2 runs (6 atoms, bands at 1 k-point): 5 s (50 k-points) and 6 s (81 k-points) on 4 vCPUs (Intel Xeon).", "HSE06 single point with band energies (6 atoms, 81 k-points, bands at 1 k-point): 13 s on 16 vCPUs (Intel Xeon).", "HSE06 single point, 5 runs (cell with vacuum): from 60 s (30 atoms, 3 k-points) to 3.5 min (48 atoms, 4 k-points) on 16 vCPUs (Intel Xeon), summing to 11 min.", "Together these used 11 vCPU-hours.", "These runs were for 5 cuts of its faces together."]}}